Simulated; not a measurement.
{"formula": "YMgB5O10", "space_group": "P2_1/c", "property": "orbital make-up of the electronic states", "method": {"name": "r²SCAN, with Löwdin's projections of the states", "program": "our DFT code", "known_error": "In our tests on 61 crystals, our DFT code and VASP agreed within 0.05 eV on a centre and 1 point on a share nine times in ten, but another choice of orbitals often changes a share by 10 to 60% of itself, and typically moves a centre by 0.1 eV, or by 0.3 for an early metal's d and 0.7 for a metal's p."}, "notes": ["Our DFT code projects the states on free atoms' orbitals, made orthogonal by Löwdin's method, and our own script averages over energy, so counts and shares are approximate.", "A shell's centre is the mean energy of the middle 80% of its filled states, over all its element's atoms, and its marks are the means around their 10% and 90% points. Its count includes its share of the bonds, so a formally empty shell has one too.", "What a shell has below the lowest energy that is counted, as in the 2s bands of N, O and F, is left out, so its count can be short.", "Energies are from the valence-band top, and states are counted down to −12 eV. A shell may have gaps between its marks, so its centre is a mean and needn't be a level. Weight in a distant band can pull a mark far out, and the centre too.", "The shares of the highest filled and the lowest empty state are means over any states that are degenerate with them. Those within 0.3 eV can differ, since a flatter band nearby can outweigh that state.", "The rest of the states lies in shells that aren't named, such as most elements' outer s, or in no orbital, as between the atoms. Most metals' empty p shells aren't projected on, so their neighbours' counts and shares take in part of that weight.", "The d shell of Y is wide enough to take in part of the neighbours' states, so its weight in the filled states can be too high.", "The remaining notes are on the crystal's structure and ground state.", "The gap in r²SCAN is typically 20 to 30% too narrow, by our tests."], "structure": {"cell": {"a": 8.545, "b": 7.576, "c": 12.268, "beta": 130.49}, "sites": [["Y", "4e", 0.0537, 0.1885, 0.2397], ["Mg", "4e", 0.4726, 0.5914, 0.8719], ["B", "4e", 0.0876, 0.6732, 0.6048], ["B", "4e", 0.1537, 0.5994, 0.9948], ["B", "4e", 0.2775, 0.0316, 0.0546], ["B", "4e", 0.3421, 0.5762, 0.258], ["B", "4e", 0.4768, 0.1889, 0.9113], ["O", "4e", 0.0253, 0.7285, 0.9796], ["O", "4e", 0.0929, 0.1072, 0.9174], ["O", "4e", 0.1165, 0.5494, 0.8748], ["O", "4e", 0.1959, 0.7097, 0.231], ["O", "4e", 0.234, 0.5282, 0.6481], ["O", "4e", 0.3128, 0.0893, 0.8033], ["O", "4e", 0.3128, 0.5337, 0.127], ["O", "4e", 0.3271, 0.6269, 0.5086], ["O", "4e", 0.4223, 0.1499, 0.4269], ["O", "4e", 0.4524, 0.1506, 0.1341]], "relaxed_in": "r²SCAN", "starting_structure": "a calculated one from the Open Quantum Materials Database"}, "values": {"filled_shells": {"Y 4d": {"electrons_per_atom": 1.1, "centre_eV": -2.82, "lower_mark_eV": -5.9, "upper_mark_eV": -0.9}, "B 2p": {"electrons_per_atom": 1.1, "centre_eV": -5.11, "lower_mark_eV": -7.3, "upper_mark_eV": -2.3}, "O 2p": {"electrons_per_atom": 5.0, "centre_eV": -2.93, "lower_mark_eV": -7.0, "upper_mark_eV": -0.5}}, "shares_within_0.3_eV_of_the_valence_band_top_percent": {"O 2p": 97, "Y 4d": 1, "B 2p": 1, "the rest": 2}, "shares_within_0.3_eV_of_the_conduction_band_bottom_percent": {"Y 4d": 71, "B 2p": 12, "O 2p": 7, "the rest": 10}, "shares_of_the_highest_filled_state_percent": {"O 2p": 97, "Y 4d": 1, "B 2p": 1, "the rest": 1}, "shares_of_the_lowest_empty_state_percent": {"Y 4d": 52, "B 2p": 17, "O 2p": 6, "the rest": 24}}, "ground_state": {"method": "r²SCAN", "program": "our DFT code", "energy_above_hull_meV_per_atom": 0, "magnetic_order": "none"}, "run_times": {"this_property": ["Our DFT code, r²SCAN single point with density of states (68 atoms, 36 k-points, 336-point k-mesh for the density of states): 6.8 min on 16 vCPUs (AMD EPYC)."]}}